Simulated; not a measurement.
{"formula": "Cr4Mn2Zn3N3", "space_group": "C2/c", "property": "plasma frequency and Fermi velocity", "method": {"name": "r²SCAN", "program": "The DFT code and BoltzTraP2 26.3.1", "known_error": "In our tests on 28 metals, its plasma frequencies missed the measured ones by 13% in the median and were mostly too high, most of all in the magnets Fe and FeSn, at 1.7 and 2.6 times the measured."}, "notes": ["BoltzTraP2 interpolated the bands from 12171 irreducible k-points. The sums over the Fermi surface are at 300 K, without spin–orbit coupling. The plasma frequency is Drude's, unscreened. All electrons are taken to have one mean free path λ, which isn't calculated. Correlations that make electrons heavier are left out.", "These are the figures of the magnetic order that is given, and can change much with that order.", "The remaining notes are on the crystal's structure and ground state.", "r²SCAN can give a metal moments that are too large, or that the real one lacks, and can choose the wrong order."], "structure": {"cell": {"a": 8.528, "b": 4.964, "c": 13.469, "beta": 102.2}, "sites": [["Cr", "8f", 0.1109, 0.0843, 0.0841], ["Cr", "8f", 0.223, 0.0831, 0.4159], ["Mn", "8f", 0.0513, 0.4175, 0.9067], ["Zn", "4e", 0, 0.9258, 0.25], ["Zn", "8f", 0.1704, 0.4125, 0.2506], ["N", "4c", 0.25, 0.25, 0], ["N", "8f", 0.0832, 0.2501, 0.5001]], "relaxed_in": "r²SCAN", "starting_structure": "a calculated one from the Open Quantum Materials Database"}, "values": {"plasma_frequency_eV": 2.09, "rms_fermi_velocity_1e5_m_per_s": 2.61, "resistivity_times_mean_free_path_1e-16_ohm_m2": 36.9, "lowest_plasma_frequency_eV": 0.41, "highest_plasma_frequency_eV": 2.58, "resistivity_times_mean_free_path_along_best_axis_1e-16_ohm_m2": 24.9, "resistivity_times_mean_free_path_along_worst_axis_1e-16_ohm_m2": 443}, "ground_state": {"method": "r²SCAN", "program": "dft", "energy_above_hull_meV_per_atom": 67, "magnetic_order": "antiferromagnetic"}, "notes_on_the_results": {"notes": ["The plasma frequency is 2.58 eV along a, 2.50 along b and 0.41 normal to the ab plane, with a root mean square of 2.09. On their own k-mesh, these sums have 0.29 states per eV and atom at the Fermi level.", "The resistivity times λ is 24.9 × 10⁻¹⁶ Ω m² along b, 25.7 along a and 443 normal to the ab plane, with a harmonic mean of 36.9."]}, "run_times": {"this_property": ["r²SCAN single point with band energies, 44 runs (24 atoms, 363 k-points, spin-polarised): from 91 s (bands at 290 k-points) to 11 min (bands at 529 k-points) on 16 vCPUs, summing to 3.8 h.", "BoltzTraP2, band interpolation and Boltzmann transport, 4 runs (24 atoms, 16 bands): from 6 s (86 irreducible k-points) to 14 s (1,587 irreducible k-points) on 4 vCPUs (AMD EPYC), summing to 34 s.", "BoltzTraP2, band interpolation and Boltzmann transport, 2 runs (24 atoms, 16 bands): 50 s (4,404 irreducible k-points) and 7.2 min (12,171 irreducible k-points) on 32 vCPUs.", "Together these used 66 vCPU-hours."]}}